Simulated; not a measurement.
{"material": "amorphous SiO₂/largely crystalline HfO₂ with an oxide layer of 75% Dy and 25% Sr", "family": "dipole layers between amorphous silica and largely crystalline hafnia", "design": {"dopant": "Dy", "codopant": "Sr", "share": 25}, "added_cations_1e14_per_cm2": {"Dy": 5.44, "Sr": 1.81}, "method": "Learned potentials made this structure. NEP89 quenched the two films, and PET-MAD relaxed them, and then, with every mass set to 25 u, melted the middle of the stack at 5000 K, held it at 3200 K for 4.5 ps, cooled it to 1400 K in 9 ps and then to 100 K, and relaxed it. r²SCAN in our DFT code at 500 eV (PAW, Γ point, dipole correction) then relaxed it for up to 12 steps, towards 0.12 eV/Å. Atoms tagged 0 stayed where the potentials put them, and those tagged 2 moved as one body. The undoped stacks' and crystalline oxides' values were calculated beforehand in our DFT code, with the same PAW files. A threshold shift is the vacuum step of a blank, which is the same stack with a layer of HfO₂, less this stack's. The learned potential is poor for open 4f shells, so it melted Y in place of Dy, and only the DFT relaxation tells the two apart. There Dy is trivalent, with its 4f electrons held in the core, so their levels are left out of the gap.", "check_against_measurements": "This method missed its check: for six elements, differences between mean shifts were 0.32 V off, where 0.25 was allowed and predicting no change gives 0.44. That supports a large change's direction, and not its size. The other quantities are unchecked. Measured with Dy alone, in other stacks: about −0.25 V from a 1 nm cap, of which an unknown share reached the interface (Van Elshocht et al., Journal of Vacuum Science and Technology B 27, 209, 2009). Measured with Sr alone, in other stacks: the most negative of five caps of unknown dose (Kirsch et al., Applied Physics Letters, 2008), whose shifts were 0.25 to 0.6 V in size (Sivasubramani et al., VLSI Symposium 2007).", "limits": "There is no silicon channel, gate metal or fixed charge, and the layer was put at the interface by hand. The potentials have no explicit long-range electrostatics. PET-MAD's energies favour large dipoles more than r²SCAN's do, so it probably exaggerates differences between layers. The slab's free faces can set its gap. The melt's height is fixed by an assumed volume for each oxide, which the added thickness mostly repeats.", "note": "This is one small glass. Its step scatters from glass to glass by 0.6 to 1.2 V, depending on the layer, so only the mean of many is a prediction. A state's shares are as our DFT code divides it among the atoms, and another division would give other shares.", "caution": "Some of these results are doubtful; see the notes after them.", "zero_of_the_shifts": "The blank only adds HfO₂ to HfO₂, which should shift nothing, yet its vacuum step lies 0.26 ± 0.05 V from that of the stack with no layer, for an unknown cause. So the zero of these shifts is unsure by about that much, and those from the blank were mostly more negative than the measured ones.", "threshold_shift_of_all_cells_V": {"mean": -0.654, "standard_error": 0.077, "cells": 128, "mean_from_the_stack_with_no_layer": -0.39}, "r2SCAN": {"vacuum_step_hafnia_less_silica_eV": -0.261, "slab_gap_eV": 3.964, "highest_filled_state_shares": {"O": 0.95, "Si": 0.01, "Hf": 0.03, "Dy": 0.01, "Sr": 0.0}, "lowest_empty_state_shares": {"O": 0.45, "Si": 0.0, "Hf": 0.55, "Dy": 0.0, "Sr": 0.0}, "threshold_shift_V": -1.414, "largest_force_left_eV_per_angstrom": 0.116, "dopants": {"Dy": {"effective_coordination_number": 5.68, "oxygen_bond_angstrom": 2.305, "share_of_its_oxygens_on_Si": 0.3, "share_of_its_oxygens_on_Hf": 0.78}, "Sr": {"effective_coordination_number": 4.95, "oxygen_bond_angstrom": 2.536, "share_of_its_oxygens_on_Si": 0.64, "share_of_its_oxygens_on_Hf": 0.45}}, "Si_O_Si_bridges": 43, "oxygens_on_one_Si": 10, "O_O_bonds": 0}, "structure_from_the_learned_potentials": {"cell_angstrom": [10.5, 10.5, 29.0], "elements": "O O O Si O O O Si Si Si O O O O Si O O O O O O O O O O Si Si O O O Si Si O Si O O Si O O O Si Si Si O Si O O Si O O O O O O O O Si O Si O O Si Si O Si O Si Si O Si O O O Hf O O Hf O O Hf O O O Hf O O Hf Hf Hf O O Hf Hf O O O Hf Hf O O O O O O O Hf O Hf Hf Hf O O O O O O O Hf O O Hf O O Hf O Hf O O O Hf Hf O Hf O O O O O O O O Hf Hf O Dy O Sr O O O Dy Dy O O Dy O Dy Sr O O O Dy O", "tags": "1001110110101101100000101001101011100010000010100111001000101100001101112212211111121222211122112122221221111212122211112211211111112121122221211111111111111111111", "positions_angstrom": [[8.066, 10.165, 12.321], [8.244, 7.063, 5.044], [1.873, 1.411, 6.863], [3.548, 3.927, 12.13], [0.783, 8.752, 11.69], [2.507, 6.217, 9.972], [1.326, 9.439, 7.132], [6.726, 5.726, 10.856], [9.852, 2.691, 9.5], [7.905, 9.722, 8.339], [7.437, 6.698, 11.93], [9.821, 8.393, 6.322], [5.166, 6.318, 10.772], [2.248, 3.006, 12.319], [4.308, 3.884, 6.252], [2.176, 0.397, 11.793], [6.089, 2.86, 9.278], [9.495, 9.501, 8.669], [7.973, 9.884, 5.128], [5.726, 4.216, 5.529], [7.394, 2.097, 5.396], [3.8, 10.243, 7.357], [1.135, 5.268, 17.527], [7.485, 3.846, 7.445], [7.43, 5.846, 9.342], [7.238, 3.66, 5.832], [0.405, 1.994, 6.612], [0.606, 2.26, 10.425], [8.043, 1.584, 14.421], [1.698, 5.361, 7.599], [4.847, 3.929, 14.802], [2.68, 9.256, 7.98], [4.006, 3.773, 10.561], [2.139, 9.353, 11.142], [8.478, 2.138, 10.182], [7.784, 0.582, 7.458], [1.443, 4.853, 6.068], [3.001, 4.612, 5.558], [4.697, 3.544, 13.188], [8.394, 4.509, 5.054], [8.338, 4.94, 8.303], [3.43, 1.327, 7.253], [1.965, 6.646, 8.538], [0.536, 7.417, 8.595], [6.722, 10.298, 11.348], [4.382, 4.26, 7.856], [9.495, 4.274, 9.265], [0.031, 8.687, 7.725], [7.431, 8.528, 7.301], [2.336, 9.594, 9.534], [0.076, 1.67, 12.965], [5.313, 2.601, 15.658], [0.649, 3.451, 5.976], [0.347, 5.81, 5.265], [7.24, 9.768, 9.82], [4.195, 2.248, 6.165], [9.213, 5.822, 5.58], [9.158, 5.789, 7.207], [6.991, 2.66, 10.594], [9.852, 1.128, 5.732], [3.322, 4.176, 15.347], [1.244, 1.803, 11.882], [8.248, 0.815, 5.904], [3.086, 7.684, 7.919], [8.273, 8.459, 5.885], [10.147, 2.132, 8.008], [3.578, 6.616, 11.133], [4.541, 3.254, 9.137], [3.798, 1.894, 8.725], [8.055, 0.019, 13.97], [3.293, 8.175, 11.554], [6.342, 1.38, 11.368], [9.248, 1.011, 21.68], [5.325, 9.848, 22.381], [9.384, 9.831, 14.543], [4.051, 2.705, 23.579], [5.524, 6.169, 22.068], [8.06, 1.741, 19.048], [9.626, 7.94, 21.214], [1.142, 4.567, 19.398], [9.598, 4.201, 15.441], [8.287, 7.19, 16.037], [0.534, 9.748, 16.697], [2.944, 7.731, 23.325], [10.182, 7.726, 18.112], [1.156, 4.381, 21.886], [5.418, 2.635, 22.038], [7.878, 0.969, 23.217], [0.487, 6.378, 21.868], [6.769, 9.648, 14.604], [1.357, 1.814, 15.301], [8.686, 7.344, 19.473], [2.704, 4.384, 23.188], [3.505, 9.686, 23.774], [8.871, 3.638, 21.374], [9.848, 5.577, 20.104], [0.086, 2.58, 22.145], [3.377, 1.143, 19.552], [6.124, 8.117, 22.87], [6.973, 5.956, 23.566], [3.911, 4.288, 21.543], [6.439, 4.354, 21.662], [0.821, 6.867, 15.412], [8.838, 9.49, 23.179], [1.25, 8.326, 22.416], [9.972, 5.968, 16.418], [1.84, 6.24, 20.256], [6.646, 0.198, 19.142], [8.284, 4.086, 19.455], [8.099, 7.59, 22.74], [0.676, 2.545, 20.142], [9.247, 2.638, 23.698], [1.804, 1.067, 18.176], [1.573, 2.714, 23.751], [1.675, 6.14, 23.63], [1.228, 0.722, 22.21], [2.8, 9.652, 19.746], [1.286, 9.093, 18.327], [3.6, 10.463, 15.642], [7.363, 6.889, 21.019], [10.336, 9.819, 21.617], [3.978, 7.758, 21.667], [10.474, 10.173, 19.624], [4.694, 4.327, 19.283], [6.262, 0.026, 23.956], [10.047, 2.341, 14.894], [5.472, 9.49, 20.304], [8.015, 5.86, 18.325], [7.956, 9.18, 18.944], [4.158, 8.028, 19.47], [5.21, 9.599, 16.279], [2.784, 7.83, 17.895], [8.01, 4.282, 23.064], [9.808, 3.592, 18.356], [6.542, 0.907, 21.652], [5.048, 6.215, 19.993], [6.905, 0.169, 17.038], [6.772, 2.721, 23.547], [9.403, 6.014, 23.076], [3.928, 0.909, 21.703], [4.129, 5.997, 23.588], [10.266, 1.535, 18.598], [2.804, 1.105, 23.349], [9.437, 1.516, 16.699], [6.262, 6.288, 16.875], [2.936, 3.352, 18.894], [9.225, 8.159, 11.039], [5.693, 9.269, 11.946], [4.379, 5.425, 17.624], [4.95, 7.791, 15.325], [8.906, 9.238, 16.65], [7.272, 2.311, 16.68], [5.878, 5.165, 14.995], [3.257, 5.548, 12.325], [3.118, 2.002, 16.407], [6.935, 4.142, 11.293], [2.749, 6.144, 16.324], [1.36, 9.86, 14.456], [6.523, 3.869, 18.306], [4.67, 0.62, 18.128], [5.46, 8.32, 17.88], [6.108, 7.802, 13.491], [5.112, 2.356, 19.986]]}, "structure_after_r2SCAN": {"cell_angstrom": [10.5, 10.5, 29.0], "elements": "O O O Si O O O Si Si Si O O O O Si O O O O O O O O O O Si Si O O O Si Si O Si O O Si O O O Si Si Si O Si O O Si O O O O O O O O Si O Si O O Si Si O Si O Si Si O Si O O O Hf O O Hf O O Hf O O O Hf O O Hf Hf Hf O O Hf Hf O O O Hf Hf O O O O O O O Hf O Hf Hf Hf O O O O O O O Hf O O Hf O O Hf O Hf O O O Hf Hf O Hf O O O O O O O O Hf Hf O Dy O Sr O O O Dy Dy O O Dy O Dy Sr O O O Dy O", "tags": "1001110110101101100000101001101011100010000010100111001000101100001101112212211111121222211122112122221221111212122211112211211111112121122221211111111111111111111", "positions_angstrom": [[8.223, 10.233, 12.135], [8.244, 7.063, 5.044], [1.873, 1.411, 6.863], [3.635, 4.01, 12.051], [0.954, 8.85, 11.76], [2.56, 6.252, 9.964], [1.326, 9.439, 7.132], [6.802, 5.687, 10.816], [9.87, 2.698, 9.495], [7.905, 9.722, 8.339], [7.64, 6.586, 11.847], [9.821, 8.393, 6.322], [5.262, 6.306, 10.732], [2.336, 3.087, 12.256], [4.308, 3.884, 6.252], [2.371, 0.491, 11.665], [6.106, 2.778, 9.252], [9.495, 9.501, 8.669], [7.973, 9.884, 5.128], [5.726, 4.216, 5.529], [7.394, 2.097, 5.396], [3.8, 10.243, 7.357], [1.403, 5.308, 17.09], [7.485, 3.846, 7.445], [7.418, 5.847, 9.281], [7.238, 3.66, 5.832], [0.405, 1.994, 6.612], [0.696, 2.335, 10.344], [8.223, 1.634, 14.191], [1.698, 5.361, 7.599], [5.098, 4.017, 14.545], [2.68, 9.256, 7.98], [4.029, 3.844, 10.478], [2.272, 9.42, 11.098], [8.518, 2.096, 10.176], [7.784, 0.582, 7.458], [1.443, 4.853, 6.068], [3.001, 4.612, 5.558], [4.897, 3.593, 12.957], [8.394, 4.509, 5.054], [8.338, 4.94, 8.303], [3.43, 1.327, 7.253], [1.965, 6.646, 8.538], [0.536, 7.417, 8.595], [6.768, 10.192, 11.336], [4.382, 4.26, 7.856], [9.492, 4.274, 9.264], [0.031, 8.687, 7.725], [7.431, 8.528, 7.301], [2.3, 9.649, 9.491], [0.225, 1.626, 12.806], [5.568, 2.717, 15.426], [0.649, 3.451, 5.976], [0.347, 5.81, 5.265], [7.191, 9.728, 9.771], [4.195, 2.248, 6.165], [9.213, 5.822, 5.58], [9.158, 5.789, 7.207], [7.005, 2.575, 10.576], [9.852, 1.128, 5.732], [3.566, 4.247, 15.043], [1.4, 1.856, 11.757], [8.248, 0.815, 5.904], [3.086, 7.684, 7.919], [8.273, 8.459, 5.885], [10.147, 2.132, 8.008], [3.695, 6.676, 11.086], [4.577, 3.239, 9.112], [3.798, 1.894, 8.725], [8.246, 0.067, 13.765], [3.439, 8.261, 11.393], [6.338, 1.28, 11.326], [9.66, 0.911, 21.255], [5.736, 9.748, 21.956], [9.582, 9.838, 14.257], [4.462, 2.605, 23.154], [5.935, 6.068, 21.644], [8.365, 1.816, 18.696], [10.034, 7.847, 20.791], [1.496, 4.507, 18.913], [9.789, 4.306, 15.131], [8.348, 7.247, 15.503], [0.625, 9.908, 16.42], [3.356, 7.631, 22.9], [10.451, 7.74, 17.625], [1.568, 4.281, 21.461], [5.829, 2.535, 21.613], [8.29, 0.868, 22.792], [0.898, 6.277, 21.443], [7.021, 9.688, 14.502], [1.565, 1.977, 15.102], [9.054, 7.339, 19.077], [3.116, 4.284, 22.763], [3.917, 9.586, 23.349], [9.303, 3.562, 20.949], [10.249, 5.525, 19.682], [0.497, 2.479, 21.72], [3.651, 1.028, 19.201], [6.535, 8.016, 22.445], [7.384, 5.856, 23.141], [4.322, 4.188, 21.118], [6.85, 4.254, 21.236], [1.062, 6.995, 15.04], [9.25, 9.389, 22.754], [1.661, 8.226, 21.991], [10.23, 6.071, 16.063], [2.271, 6.152, 19.799], [6.93, 0.227, 18.86], [8.68, 4.073, 19.076], [8.511, 7.49, 22.315], [1.099, 2.421, 19.714], [9.658, 2.538, 23.273], [2.127, 0.909, 17.799], [1.985, 2.614, 23.326], [2.086, 6.039, 23.204], [1.64, 0.622, 21.785], [3.057, 9.557, 19.43], [1.586, 9.132, 17.897], [3.837, 10.538, 15.328], [7.782, 6.75, 20.589], [10.747, 9.718, 21.192], [4.389, 7.658, 21.242], [10.776, 10.097, 19.227], [4.992, 4.253, 18.909], [6.673, -0.075, 23.531], [10.258, 2.436, 14.654], [5.777, 9.411, 19.901], [8.527, 5.849, 17.824], [8.269, 9.179, 18.651], [4.446, 7.94, 19.086], [5.392, 9.602, 16.019], [3.108, 7.922, 17.428], [8.422, 4.182, 22.639], [10.209, 3.521, 18.007], [6.953, 0.807, 21.227], [5.472, 6.145, 19.555], [7.146, 0.208, 16.803], [7.183, 2.62, 23.122], [9.814, 5.914, 22.651], [4.339, 0.809, 21.278], [4.541, 5.896, 23.162], [10.583, 1.449, 18.2], [3.215, 1.004, 22.924], [9.637, 1.55, 16.367], [6.529, 6.197, 16.754], [3.275, 3.216, 18.412], [9.389, 8.184, 11.106], [5.967, 9.042, 12.042], [4.55, 5.402, 17.31], [5.049, 7.782, 15.101], [9.028, 9.27, 16.331], [7.519, 2.321, 16.394], [6.117, 5.279, 14.693], [3.338, 5.622, 12.287], [3.38, 2.075, 16.122], [6.989, 4.088, 11.212], [3.058, 6.271, 15.871], [1.55, 9.9, 14.224], [6.842, 4.005, 17.935], [4.907, 0.432, 17.802], [5.802, 8.208, 17.562], [6.669, 7.564, 13.693], [5.503, 2.231, 19.527]]}, "notes_on_the_results": {"known_limit": "Where our DFT code holds a lanthanide's 4f shell in the core, it uses pslibrary's PAW files with an added f projector. That projector was set by agreement with VASP, so a repeat in VASP isn't wholly independent. "}, "run_times": ["melt and quench of 2 cells with the learned potential PET-MAD, 64 runs (163 atoms): 3,008 to 5,317 s each on 4 vCPUs (AMD EPYC, Intel Xeon).", "r²SCAN relaxation in our DFT code, 128 runs (163 atoms): 132 to 800 s each on 16 vCPUs (AMD EPYC, Intel Xeon).", "HSE06 single point in our DFT code, 4 runs (163 atoms): 485 to 1,202 s each on 16 vCPUs (AMD EPYC, Intel Xeon)."]}